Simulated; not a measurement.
{"formula": "Ba4In2P", "space_group": "I4/mmm", "property": "optical response and colour of a metal", "method": {"name": "r²SCAN", "program": "dft", "known_error": "In our tests on 21 metals, its reflectance near 633 nm missed the measured one by 4 percentage points in the median, but by 19 to 28 in copper, TiN and AuAl₂, and in an earlier test by 38 in VN."}, "notes": ["The spectrum is that of independent particles, without local fields or spin–orbit coupling. The free electrons' damping isn't calculated, but taken as 0.1 eV. The transitions between bands are smeared by 0.1 eV, and their lifetimes, which would smooth peaks and dips, are left out.", "A reflectance is a flat surface's at normal incidence, and the colour is that of its mirror reflection in daylight. They and ε are means over polarisations. The film is free-standing and has that mean ε, and the sunlight is AM1.5G. The sphere is far smaller than the wavelength, and a value for a range is a mean over photon energy. The dip is the lowest clear local minimum from 390 to 750 nm, and its place is only rough.", "These are the figures of the magnetic order that is given, and can change much with that order. The plasma energy and colour can be far off if the moments are false.", "The lowest plasmon is taken as the first energy at which ε₁ rises through zero with an ε₂ under 2, or under 5 if that zero is sharp. The strongest peak of energy loss can lie far higher. Over 8 eV ε₁ often grazes zero, so the plasmon can be many eV wide, and another zero could have counted. Its energy hasn't been tested against measurement."], "caution": "The crystal's structure or ground state is in some doubt; see the notes after the results.", "structure": {"cell": {"a": 5.491, "c": 17.793}, "sites": [["Ba", "8g", 0, 0.5, 0.1109], ["In", "4e", 0, 0, 0.2577], ["P", "2a", 0, 0, 0]], "relaxed_in": "r²SCAN", "starting_structure": "a calculated one from the Alexandria database"}, "values": {"unscreened_plasma_energy_of_free_electrons_eV": 3.0, "least_unscreened_plasma_energy_over_polarisations_eV": 1.59, "polarisation_of_plasmon_and_onset": "across c", "lowest_plasmon_eV": 8.95, "interband_onset_eV": null, "reflectance_percent": {"450 nm": 35, "550 nm": 37, "633 nm": 33, "650 nm": 34}, "permittivity_at_633_nm": {"ε1": 2.2, "ε2": 7.5}, "dip_in_reflectance": {"wavelength_nm": 610, "reflectance_percent": 32}, "interband_ε2": {"0.5 eV": 18, "0.75 eV": 17, "1 eV": 16, "1.25 eV": 11, "1.5 eV": 10, "2 eV": 7.4, "3 eV": 8.7, "5 eV": 5.6}, "colour_CIELAB": {"L*": 66, "a*": -4, "b*": 0, "C*": 4}, "sunlight_absorbed_by_an_opaque_piece_percent": 55, "daylight_through_a_10_nm_film_percent": 44, "width_of_hyperbolic_range_eV": 0.0, "absorption_of_a_small_sphere_in_water_um2_per_um3": {"400 to 700 nm": 22, "700 to 1350 nm": 11}, "mean_interband_ε2_from_800_to_2500_nm": 14}, "ground_state": {"method": "r²SCAN", "program": "dft", "energy_above_hull_meV_per_atom": 95, "magnetic_order": "ferromagnetic", "kind_of_order_is_decided_in_this_method": false}, "notes_on_the_results": {"notes": ["The free electrons' plasma energy is 3.00 eV (3.5 across c and 1.6 along c). The plasmon is given for light polarised across c, where the crystal conducts best. That polarisation's ε₁ first rises through zero at 1.87 eV, but with an ε₂ of 6.2 that is too damped to count as a plasmon. The lowest zero that is sharp, or has little loss, is the plasmon at 8.95 eV.", "For light polarised across c, the ε₂ of the transitions between bands is already over 1 at 0.3 eV, the lowest energy that is looked at, so no onset is given. A clear window, in which it stays under 1 just above the plasmon, is looked for only where the plasmon lies under 5 eV.", "At 633 nm, depending on the polarisation, it reflects 30% across c and 37% along c, a contrast of 7 points.", "Between 0.5 and 5 eV, a small sphere of it in water absorbs with its most prominent peak at 1.84 eV, where its cross-section for each volume is 21 μm² per μm³ and ε is −0.44 + 6.3i for the polarisation that absorbs most. By 5 eV that cross-section has risen further, to 85. The sphere's plasmon needs ε₁ near −3.5 and a small ε₂.", "From 0.44 eV to 1.86 eV, ε₁ is negative for one polarisation and positive for another, and that is the widest of several such stretches. But to count as hyperbolic it has to be larger in size than ε₂ in both, and no such range is 0.05 eV wide. Within that stretch it comes nearest at 1.04 eV, where ε is −12 + 17i across c and 9.1 + 12i along c.", "The remaining notes are on the crystal's structure and ground state.", "The magnetic order is undecided, since the lowest states are too close to rank with confidence. DFT often gives a metal weak moments that the real one lacks, so this one's may not be real."]}, "run_times": {"this_property": ["r²SCAN single point with independent-particle optics (7 atoms, 392 k-points, 196-point k-mesh for the optics, 127 bands, k·p interpolation between the k-points, spin-polarised): 80 s on 4 vCPUs (AMD EPYC)."]}}